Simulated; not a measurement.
{"formula": "Ag2CdGeS4", "space_group": "I-42m", "property": "electronic permittivity and Born charges", "method": {"name": "HSE06 perturbation theory, with the ions held, on the structure from r²SCAN", "program": "dft", "known_error": "In our tests of HSE06 on 19 crystals without moments, the electronic permittivity was typically 2% from the measured one, and at worst 35% too low."}, "notes": ["Those differ slightly, which adds to the error of any difference between the runs, and can by itself fail a check.", "The indices and the reflectance, at normal incidence, hold well below the gap and above the vibrations, and the polarisability is by Clausius and Mossotti's relation. A single permittivity is a mean over directions, and the single index and the reflectance follow from the mean electronic permittivity. The principal indices are listed lowest first, and the birefringence is their spread.", "Tensors have x along a and y in the plane of a and b, and a Born tensor is that of the atom at its site's listed position, with a row for each direction of the field.", "The structure's stability wasn't tested in HSE06.", "The remaining notes are on the crystal's structure and ground state.", "r²SCAN puts Cu's and Ag's filled d levels too high, so such a compound's gap is typically 0.6 to 1.1 eV too narrow, and can close."], "caution": "Some of these results are doubtful; see the notes after them.", "values": {"electronic_permittivity": 5.87, "refractive_index": 2.42, "principal_refractive_indices": [2.405, 2.405, 2.457], "birefringence": 0.051, "reflectance_below_the_gap": 0.173, "electronic_polarisability_Å3_per_formula_unit": 27.2, "electronic_permittivity_tensor": [[5.79, 0, 0], [0, 5.79, 0], [0, 0, 6.03]], "born_charges_e": [{"site": "Ag", "mean": 1.1, "tensor": [[1.03, -0.06, 0], [0.06, 1.03, 0], [0, 0, 1.25]]}, {"site": "Cd", "mean": 2.31, "tensor": [[2.67, 0, 0], [0, 2.67, 0], [0, 0, 1.6]]}, {"site": "Ge", "mean": 2.92, "tensor": [[2.96, 0, 0], [0, 2.96, 0], [0, 0, 2.84]]}, {"site": "S", "mean": -1.86, "tensor": [[-1.92, -0.65, 0.28], [-0.65, -1.92, 0.28], [0.29, 0.29, -1.74]]}]}, "structure": {"cell": {"a": 5.607, "c": 11.712}, "sites": [["Ag", "4d", 0, 0.5, 0.25], ["Cd", "2a", 0, 0, 0], ["Ge", "2b", 0, 0, 0.5], ["S", "8i", 0.2248, 0.2248, 0.3848]], "relaxed_in": "r²SCAN", "starting_structure": "a calculated one from the Alexandria database"}, "ground_state": {"method": "r²SCAN", "program": "dft", "energy_above_hull_meV_per_atom": 15, "magnetic_order": "none"}, "notes_on_the_results": {"notes": ["The field's k-mesh was a little too coarse. So HSE06's response is corrected by two thirds of the change that r²SCAN shows from that mesh to a converged one, since HSE06's electronic permittivity changed by about that share in our tests. Uncorrected, the mean electronic permittivity is 5.73.", "Where the gap without exact exchange is narrow or closed, as it is here, HSE06's electronic permittivity can be far off.", "The remaining notes are on the crystal's structure and ground state.", "The crystal lies 15 meV per atom above another structure of this formula, one from the Materials Project in space group Pna2_1."]}, "run_times": {"this_property": ["HSE06 single point (8 atoms, 75 k-points): 26 s on 16 vCPUs (AMD EPYC).", "HSE06 DFPT permittivity and Born charges with their ground state (8 atoms, 75 k-points): 9.4 min on 32 vCPUs (AMD EPYC).", "r²SCAN DFPT permittivity and Born charges with their ground state (8 atoms, 75 k-points): 3.1 min on 4 vCPUs (AMD EPYC).", "r²SCAN DFPT permittivity and Born charges with their ground state (8 atoms, 147 k-points, further k-points of its own for the field's response): 29 s on 16 vCPUs (AMD EPYC).", "Together these used 5.5 vCPU-hours."]}}